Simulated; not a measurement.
{"material": "amorphous SiO₂/largely crystalline HfO₂ with an oxide layer of 50% Al and 50% Zr", "family": "dipole layers between amorphous silica and largely crystalline hafnia", "design": {"dopant": "Al", "codopant": "Zr", "share": 50}, "added_cations_1e14_per_cm2": {"Al": 3.63, "Zr": 3.63}, "method": "Learned potentials made this structure. NEP89 quenched the two films, and PET-MAD relaxed them, and then, with every mass set to 25 u, melted the middle of the stack at 5000 K, held it at 3200 K for 4.5 ps, cooled it to 1400 K in 9 ps and then to 100 K, and relaxed it. r²SCAN at 500 eV (PAW, Γ point, dipole correction) then relaxed it for up to 12 steps, towards 0.12 eV/Å. Atoms tagged 0 stayed where the potentials put them, and those tagged 2 moved as one body. The undoped stacks' and crystalline oxides' values were calculated beforehand in the DFT code, with the same PAW files. A threshold shift is the vacuum step of a blank, which is the same stack with a layer of HfO₂, less this stack's.", "check_against_measurements": "This method missed its check: for six elements, differences between mean shifts were 0.32 V off, where 0.25 was allowed and predicting no change gives 0.44. That supports a large change's direction, and not its size. The other quantities are unchecked. Measured with Al alone, in other stacks: +40 mV for each 10¹⁴/cm² (Suarez-Segovia et al., IEEE Electron Device Letters), and +0.12 V for 0.56 nm of its oxide (Zheng et al., IEEE Transactions on Electron Devices, 2022). No measured shift was compared for Zr.", "limits": "There is no silicon channel, gate metal or fixed charge, and the layer was put at the interface by hand. The potentials have no explicit long-range electrostatics. PET-MAD's energies favour large dipoles more than r²SCAN's do, so it probably exaggerates differences between layers. The slab's free faces can set its gap. The melt's height is fixed by an assumed volume for each oxide, which the added thickness mostly repeats.", "note": "This is one small glass. Its step scatters from glass to glass by 0.6 to 1.2 V, depending on the layer, so only the mean of many is a prediction. A state's shares are as the DFT code divides it among the atoms, and another division would give other shares.", "zero_of_the_shifts": "The blank only adds HfO₂ to HfO₂, which should shift nothing, yet its vacuum step lies 0.26 ± 0.05 V from that of the stack with no layer, for an unknown cause. So the zero of these shifts is unsure by about that much, and those from the blank were mostly more negative than the measured ones.", "threshold_shift_of_all_cells_V": {"mean": 0.092, "standard_error": 0.076, "cells": 128, "mean_from_the_stack_with_no_layer": 0.357}, "r2SCAN": {"vacuum_step_hafnia_less_silica_eV": -1.623, "slab_gap_eV": 3.909, "highest_filled_state_shares": {"O": 0.95, "Si": 0.0, "Hf": 0.05, "Al": 0.0, "Zr": 0.0}, "lowest_empty_state_shares": {"O": 0.34, "Si": 0.03, "Hf": 0.02, "Al": 0.0, "Zr": 0.61}, "threshold_shift_V": -0.38, "largest_force_left_eV_per_angstrom": 1.644, "dopants": {"Al": {"effective_coordination_number": 4.11, "oxygen_bond_angstrom": 1.781, "share_of_its_oxygens_on_Si": 0.43, "share_of_its_oxygens_on_Hf": 0.5}, "Zr": {"effective_coordination_number": 4.86, "oxygen_bond_angstrom": 2.056, "share_of_its_oxygens_on_Si": 0.44, "share_of_its_oxygens_on_Hf": 0.5}}, "Si_O_Si_bridges": 40, "oxygens_on_one_Si": 16, "O_O_bonds": 0}, "structure_from_the_learned_potentials": {"cell_angstrom": [10.5, 10.5, 29.0], "elements": "O O Si O Si Si Si O O O O Si O O O O O O O Si O Si O Si O Si Si O O Si O Si O O O O O Si O O Si O Si Si O O Si O O O O Si Si O O O Si O Si O O O O O O O O Si O Si Si O Hf O O Hf O Hf O O Hf O Hf O O O O O Hf Hf O O Hf O O O O Hf O O Hf O O O O O O O Hf Hf O O O O Hf O Hf O Hf Hf O O Hf Hf Hf O O Hf O O Hf O Hf O O O O Hf O Hf O O O O O O O Al O O Zr O O Zr O Al Zr Al O O O O O O Zr Al", "tags": "0111000110110110100101010110110110111100010001011111101100011000100111012211111112222121122112112121121111221221212222211222112122222111221121211111111111111111111111", "positions_angstrom": [[1.367, 3.552, 9.082], [0.71, 5.046, 11.257], [6.745, 5.098, 9.592], [3.171, 5.436, 10.258], [2.68, 0.043, 7.287], [1.785, 3.06, 7.585], [7.221, 2.867, 5.97], [7.284, 2.584, 12.915], [0.833, 8.656, 11.795], [1.906, 1.447, 7.518], [6.348, 8.946, 11.661], [1.92, 6.716, 14.805], [5.672, 4.278, 8.674], [0.071, 8.624, 18.277], [4.01, 4.01, 14.001], [3.459, 10.0, 8.633], [6.619, 0.085, 13.606], [0.466, 3.497, 6.66], [2.461, 7.602, 8.612], [0.999, 9.112, 13.311], [6.526, 1.433, 5.569], [8.183, 5.265, 14.275], [8.234, 2.994, 7.323], [7.48, 9.677, 10.675], [9.153, 5.465, 6.593], [4.29, 6.418, 10.977], [7.659, 1.037, 12.837], [6.089, 9.77, 6.803], [8.911, 8.973, 10.908], [5.733, 9.283, 13.183], [8.081, 5.749, 8.911], [10.422, 9.602, 10.83], [0.001, 0.635, 11.336], [5.876, 3.805, 6.183], [3.14, 5.947, 18.322], [1.045, 6.942, 16.194], [5.789, 6.153, 10.376], [1.955, 4.352, 10.449], [10.291, 7.312, 7.906], [7.688, 7.738, 7.381], [4.943, 3.433, 7.494], [5.94, 8.13, 14.395], [8.811, 6.591, 7.714], [9.366, 3.856, 6.44], [3.839, 0.305, 6.139], [3.854, 7.973, 10.691], [5.399, 0.698, 6.535], [2.59, 3.335, 11.565], [9.322, 5.498, 13.143], [6.823, 4.932, 13.337], [1.595, 0.182, 13.356], [0.279, 4.788, 12.816], [6.699, 3.818, 12.106], [5.242, 8.067, 8.593], [7.457, 4.174, 10.745], [0.227, 3.194, 13.074], [3.756, 8.474, 9.164], [8.5, 3.417, 5.051], [6.584, 8.789, 7.97], [5.158, 3.716, 11.685], [1.284, 5.552, 13.874], [1.533, 9.385, 6.99], [3.312, 3.668, 7.284], [7.314, 9.8, 9.019], [7.606, 0.687, 11.258], [0.505, 9.265, 9.383], [5.182, 1.82, 7.726], [10.352, 7.57, 17.049], [9.08, 0.947, 13.636], [3.882, 3.21, 12.54], [1.046, 8.33, 8.169], [1.997, 8.127, 14.054], [8.417, 9.364, 22.415], [4.919, 0.299, 23.942], [6.924, 6.451, 18.0], [1.47, 10.174, 18.705], [1.343, 8.993, 20.365], [5.018, 5.031, 18.423], [8.557, 1.344, 19.742], [5.039, 9.086, 20.306], [10.245, 2.326, 19.75], [10.164, 5.232, 22.133], [1.412, 4.112, 22.419], [3.167, 10.476, 22.13], [3.165, 5.223, 22.124], [0.645, 1.626, 17.857], [10.167, 10.481, 22.122], [8.728, 1.616, 16.531], [1.364, 5.015, 18.326], [6.666, 6.699, 23.515], [1.414, 0.298, 23.943], [0.451, 1.57, 15.19], [4.801, 10.256, 18.692], [1.412, 2.74, 23.893], [5.186, 4.918, 16.291], [8.367, 6.446, 20.136], [4.911, 2.741, 23.897], [8.3, 5.036, 18.725], [3.164, 2.697, 21.937], [6.339, 1.0, 18.15], [6.785, 2.274, 19.816], [8.414, 5.551, 23.949], [3.118, 8.896, 18.48], [0.976, 10.008, 16.544], [1.261, 6.484, 19.901], [1.536, 3.783, 19.939], [10.165, 7.954, 21.936], [6.665, 7.952, 21.932], [6.699, 7.791, 19.757], [10.166, 6.702, 23.521], [4.916, 5.55, 23.938], [5.012, 6.56, 19.862], [10.167, 2.705, 21.935], [8.395, 8.953, 20.237], [3.167, 6.696, 23.512], [3.166, 7.949, 21.928], [10.167, 1.448, 23.517], [6.667, 10.48, 22.125], [6.667, 1.446, 23.52], [3.24, 2.409, 19.75], [8.412, 3.809, 20.342], [8.417, 0.298, 23.943], [1.416, 9.363, 22.414], [3.166, 1.446, 23.521], [10.038, 7.645, 19.984], [4.801, 3.861, 20.228], [8.415, 7.993, 23.888], [3.103, 7.44, 19.846], [4.915, 7.991, 23.886], [8.418, 2.74, 23.89], [4.915, 4.108, 22.418], [6.667, 5.227, 22.127], [8.416, 4.115, 22.42], [3.112, 0.859, 18.11], [6.741, 3.769, 18.407], [6.086, 8.793, 17.936], [1.418, 7.992, 23.887], [4.917, 9.362, 22.414], [4.879, 1.249, 20.11], [9.602, 10.391, 15.545], [1.418, 5.55, 23.944], [1.447, 1.175, 20.156], [6.661, 2.701, 21.94], [9.886, 3.801, 18.255], [7.399, 6.353, 15.181], [3.792, 3.358, 17.951], [3.146, 1.318, 15.404], [7.049, 1.161, 16.561], [4.391, 6.305, 12.58], [4.052, 1.684, 12.857], [10.131, 3.099, 16.253], [9.964, 6.269, 17.998], [4.187, 9.598, 13.334], [7.053, 8.097, 16.249], [10.106, 9.156, 14.088], [0.198, 1.442, 12.919], [4.288, 3.101, 15.901], [3.306, 0.495, 13.799], [1.429, 4.023, 16.58], [8.803, 4.252, 15.356], [7.526, 10.038, 15.948], [9.113, 8.213, 16.28], [3.416, 6.465, 15.274], [5.883, 2.11, 15.714], [5.099, 5.995, 14.4], [1.722, 1.113, 16.41]]}, "structure_after_r2SCAN": {"cell_angstrom": [10.5, 10.5, 29.0], "elements": "O O Si O Si Si Si O O O O Si O O O O O O O Si O Si O Si O Si Si O O Si O Si O O O O O Si O O Si O Si Si O O Si O O O O Si Si O O O Si O Si O O O O O O O O Si O Si Si O Hf O O Hf O Hf O O Hf O Hf O O O O O Hf Hf O O Hf O O O O Hf O O Hf O O O O O O O Hf Hf O O O O Hf O Hf O Hf Hf O O Hf Hf Hf O O Hf O O Hf O Hf O O O O Hf O Hf O O O O O O O Al O O Zr O O Zr O Al Zr Al O O O O O O Zr Al", "tags": "0111000110110110100101010110110110111100010001011111101100011000100111012211111112222121122112112121121111221221212222211222112122222111221121211111111111111111111111", "positions_angstrom": [[1.367, 3.552, 9.082], [0.623, 4.728, 11.332], [6.75, 5.08, 9.601], [3.082, 5.375, 10.325], [2.68, 0.043, 7.287], [1.785, 3.06, 7.585], [7.221, 2.867, 5.97], [7.355, 2.421, 12.855], [0.851, 8.38, 11.702], [1.906, 1.447, 7.518], [6.378, 8.793, 11.508], [1.972, 6.418, 14.755], [5.672, 4.278, 8.674], [0.169, 7.973, 18.211], [4.045, 3.728, 13.941], [3.459, 10.0, 8.633], [6.566, -0.09, 13.483], [0.466, 3.497, 6.66], [2.461, 7.602, 8.612], [1.065, 8.821, 13.216], [6.526, 1.433, 5.569], [8.175, 4.898, 14.363], [8.234, 2.994, 7.323], [7.534, 9.568, 10.628], [9.153, 5.465, 6.593], [4.246, 6.336, 10.998], [7.686, 0.857, 12.83], [6.089, 9.77, 6.803], [8.924, 8.789, 10.86], [5.779, 9.056, 13.022], [8.081, 5.749, 8.911], [10.429, 9.432, 10.85], [0.016, 0.418, 11.454], [5.876, 3.805, 6.183], [3.361, 5.3, 18.173], [1.002, 6.518, 16.047], [5.752, 6.08, 10.403], [1.926, 4.236, 10.486], [10.291, 7.312, 7.906], [7.688, 7.738, 7.381], [4.943, 3.433, 7.494], [6.068, 7.846, 14.137], [8.811, 6.591, 7.714], [9.366, 3.856, 6.44], [3.839, 0.305, 6.139], [3.845, 7.899, 10.682], [5.399, 0.698, 6.535], [2.616, 3.162, 11.509], [9.39, 5.216, 13.334], [6.85, 4.71, 13.336], [1.688, -0.134, 13.262], [0.311, 4.492, 12.91], [6.735, 3.646, 12.059], [5.242, 8.067, 8.593], [7.473, 4.121, 10.729], [0.248, 2.918, 13.305], [3.756, 8.474, 9.164], [8.5, 3.417, 5.051], [6.584, 8.789, 7.97], [5.201, 3.486, 11.636], [1.447, 5.243, 13.78], [1.533, 9.385, 6.99], [3.312, 3.668, 7.284], [7.314, 9.8, 9.019], [7.705, 0.548, 11.246], [0.505, 9.265, 9.383], [5.182, 1.82, 7.726], [10.284, 7.04, 16.921], [9.054, 0.741, 13.694], [3.909, 2.973, 12.456], [1.046, 8.33, 8.169], [2.027, 7.826, 13.987], [8.585, 8.446, 22.29], [5.087, -0.618, 23.817], [6.892, 5.462, 18.253], [1.655, 9.37, 18.58], [1.545, 8.081, 20.226], [5.119, 4.273, 18.492], [8.775, 0.51, 19.525], [5.261, 8.29, 20.164], [10.39, 1.605, 19.582], [10.333, 4.314, 22.008], [1.581, 3.195, 22.294], [3.335, 9.558, 22.005], [3.334, 4.306, 21.999], [0.948, 1.259, 17.752], [10.335, 9.563, 21.997], [8.865, 1.271, 16.542], [1.819, 3.998, 18.222], [6.835, 5.782, 23.39], [1.583, -0.62, 23.818], [0.558, 1.077, 15.112], [4.988, 9.45, 18.55], [1.58, 1.822, 23.768], [5.167, 4.409, 16.258], [8.53, 5.567, 20.108], [5.08, 1.824, 23.772], [8.424, 4.238, 18.619], [3.333, 1.78, 21.812], [6.491, 0.235, 17.997], [6.98, 1.409, 19.678], [8.582, 4.634, 23.824], [3.295, 8.138, 18.365], [1.031, 9.522, 16.526], [1.301, 5.592, 19.507], [1.747, 2.938, 20.012], [10.334, 7.037, 21.811], [6.834, 7.035, 21.807], [6.806, 6.917, 19.696], [10.335, 5.784, 23.396], [5.084, 4.632, 23.813], [5.036, 5.762, 19.927], [10.335, 1.787, 21.81], [8.513, 8.093, 20.109], [3.335, 5.779, 23.386], [3.334, 7.031, 21.803], [10.336, 0.53, 23.392], [6.836, 9.563, 22.0], [6.835, 0.528, 23.395], [3.357, 1.527, 19.666], [8.6, 2.919, 20.189], [8.586, -0.62, 23.818], [1.584, 8.445, 22.289], [3.335, 0.529, 23.396], [10.127, 6.815, 19.814], [4.951, 2.988, 20.1], [8.584, 7.076, 23.763], [3.146, 6.649, 19.704], [5.084, 7.074, 23.761], [8.586, 1.822, 23.765], [5.084, 3.191, 22.293], [6.835, 4.31, 22.002], [8.585, 3.197, 22.295], [3.298, 0.094, 18.004], [6.884, 2.869, 18.248], [6.243, 7.971, 17.708], [1.586, 7.074, 23.762], [5.086, 8.445, 22.289], [5.051, 0.417, 19.987], [9.676, 10.012, 15.533], [1.586, 4.633, 23.819], [1.543, 0.318, 20.013], [6.829, 1.784, 21.814], [10.189, 3.291, 18.166], [7.416, 6.012, 15.286], [3.524, 2.758, 17.886], [3.219, 0.853, 15.34], [7.148, 0.885, 16.519], [4.363, 6.101, 12.595], [4.036, 1.445, 12.796], [10.267, 2.715, 16.034], [9.644, 5.792, 17.722], [4.228, 9.289, 13.2], [7.148, 7.898, 15.927], [10.154, 8.944, 13.955], [0.232, 1.127, 13.062], [4.261, 2.699, 15.791], [3.373, 0.171, 13.694], [1.568, 3.596, 16.263], [8.703, 3.802, 15.408], [7.609, 9.836, 15.715], [9.185, 7.95, 16.154], [3.468, 6.225, 15.29], [5.857, 1.685, 15.692], [5.076, 5.633, 14.395], [1.861, 0.572, 16.384]]}, "run_times": ["melt and quench of 2 cells with the learned potential PET-MAD, 64 runs (166 atoms): 2,160 to 4,729 s each on 4 vCPUs (Intel Xeon).", "r²SCAN relaxation, 128 runs (166 atoms): 83 to 837 s each on 16 vCPUs (AMD EPYC, Intel Xeon).", "HSE06 single point, 4 runs (166 atoms): 379 to 714 s each on 16 vCPUs (AMD EPYC, Intel Xeon)."]}